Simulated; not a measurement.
{"formula": "ZnC2O4·4H2O", "space_group": "P3_121", "property": "phonon spectrum", "method": {"name": "harmonic phonons by finite displacements in r²SCAN+rVV10", "program": "The DFT code for the forces and phonopy 4.13 for the interpolation, with our own scripts for the force constants and sums", "known_error": "In our tests of r²SCAN on insulators without moments, the highest optical frequency at Γ, without any longitudinal shift, was typically 1.3% from the measured one (91 crystals) and the entropy at 298 K 1.2% (62), with nine in ten within about 6 and 4%, but one soft polar mode was 30% too low."}, "notes": ["The force constants are from frozen waves at 4 distinct wavevectors, on a superlattice that is at least 14 Å across.", "The LO–TO splitting is from Born charges and ε∞ found by perturbation theory with r²SCAN.", "The optical frequencies at Γ are without the shift of the longitudinal modes.", "The sums over the modes are given whether or not the crystal survives to each temperature, and leave out anharmonicity and thermal expansion.", "An instability between the calculated wavevectors could be missed, as could a weak one to a uniform strain.", "The Debye temperature is that of a Debye spectrum with the same mean frequency, and can lie far from the usual one, which rests on the sound waves.", "The dispersion's lines are in the reciprocal axes of the conventional cell, and run from Γ up to the wave that doubles the primitive cell. A point with * is interpolated, which is least sure for the lowest branches, and can make a real mode imaginary. At ζ = 0 the longitudinal modes have their shift for that direction. Only the lowest and the highest modes are listed, and … stands for the rest.", "The remaining notes are on the crystal's structure and ground state.", "The gap in r²SCAN+rVV10 is typically 20 to 30% too narrow, by our tests."], "caution": "Some of these results are doubtful; see the notes after them.", "values": {"has_imaginary_modes": null, "highest_frequency_cm-1": 3686, "optical_frequencies_at_gamma_cm-1": [28, 40, 48, 48, 52, 52, 67, 67, 72, 96, 98, 98, 101, 112, 115, 115, 119, 121, 121, 129, 129, 133, 138, 141, 141, 154, 154, 167, 167, 167, 167, 175, 175, 189, 189, 190, 198, 203, 203, 214, 214, 218, 223, 225, 234, 234, 242, 242, 243, 249, 249, 255, 270, 270, 274, 274, 293, 366, 370, 370, 380, 406, 406, 426, 426, 429, 434, 434, 442, 449, 449, 453, 475, 497, 497, 526, 526, 531, 548, 548, 550, 569, 569, 572, 599, 599, 599, 625, 630, 630, 646, 646, 658, 732, 732, 738, 740, 755, 755, 774, 787, 787, 802, 809, 809, 846, 846, 849, 852, 854, 854, 902, 907, 907, 915, 928, 928, 941, 941, 947, 1354, 1358, 1358, 1466, 1466, 1468, 1572, 1581, 1581, 1593, 1593, 1594, 1634, 1643, 1643, 1649, 1667, 1667, 1671, 1678, 1678, 1681, 1695, 1695, 3257, 3263, 3263, 3266, 3270, 3270, 3439, 3440, 3440, 3450, 3457, 3457, 3468, 3469, 3469, 3483, 3484, 3484, 3661, 3661, 3672, 3672, 3684, 3684], "highest_longitudinal_frequency_at_gamma_cm-1": 3686, "frequencies_at_zone_boundary_cm-1": {"A": [18, 20, 20, 32, 42, 42, 48, 48, 56, 69, 70, 70, 92, 92, 105, 107, 107, 118, 119, 119, 121, 123, 123, 127, 127, 133, 145, 149, 154, 154, 161, 165, 165, 176, 176, 185, 185, 188, 189, 196, 200, 200, 223, 225, 225, 228, 228, 234, 234, 238, 239, 246, 246, 251, 258, 260, 260, 278, 287, 287, 365, 365, 379, 399, 399, 414, 416, 420, 436, 436, 438, 438, 452, 452, 454, 494, 494, 501, 521, 530, 530, 547, 550, 550, 568, 571, 571, 598, 599, 599, 629, 629, 633, 645, 652, 652, 730, 737, 737, 751, 751, 755, 779, 779, 790, 805, 818, 818, 847, 847, 847, 852, 857, 857, 907, 907, 907, 920, 920, 931, 940, 945, 945, 1355, 1355, 1359, 1466, 1468, 1468, 1576, 1576, 1584, 1593, 1594, 1594, 1640, 1648, 1648, 1667, 1669, 1669, 1677, 1680, 1680, 1689, 1689, 1698, 3260, 3260, 3267, 3268, 3268, 3270, 3440, 3443, 3443, 3454, 3454, 3457, 3468, 3473, 3473, 3482, 3484, 3484, 3664, 3664, 3678, 3681, 3681, 3684], "L": [29, 34, 39, 45, 51, 61, 62, 70, 74, 81, 84, 87, 94, 100, 101, 108, 109, 113, 115, 117, 123, 125, 130, 132, 136, 139, 141, 145, 147, 153, 160, 165, 167, 175, 176, 179, 183, 185, 190, 195, 198, 204, 208, 214, 216, 223, 225, 235, 240, 242, 245, 249, 250, 256, 256, 267, 268, 276, 290, 294, 368, 385, 386, 388, 392, 404, 416, 420, 431, 433, 434, 445, 449, 456, 457, 472, 473, 491, 518, 526, 531, 553, 561, 563, 565, 567, 567, 598, 600, 602, 632, 638, 643, 647, 654, 657, 727, 728, 741, 747, 748, 763, 779, 791, 792, 802, 803, 815, 841, 850, 852, 856, 858, 867, 901, 902, 908, 911, 915, 920, 938, 946, 950, 1357, 1360, 1366, 1466, 1468, 1468, 1579, 1580, 1583, 1591, 1594, 1594, 1638, 1645, 1653, 1659, 1661, 1665, 1673, 1674, 1678, 1679, 1681, 1697, 3262, 3263, 3266, 3273, 3282, 3287, 3438, 3439, 3440, 3452, 3455, 3456, 3467, 3469, 3473, 3482, 3500, 3512, 3665, 3666, 3668, 3669, 3681, 3683], "M": [32, 33, 38, 46, 54, 59, 63, 70, 79, 80, 83, 88, 93, 98, 98, 102, 109, 111, 115, 115, 124, 125, 126, 128, 137, 142, 142, 147, 153, 154, 164, 166, 168, 171, 173, 173, 189, 192, 194, 197, 202, 203, 205, 210, 214, 219, 222, 227, 238, 238, 246, 247, 251, 263, 267, 272, 274, 275, 278, 296, 366, 378, 386, 390, 395, 408, 410, 424, 430, 433, 439, 440, 449, 453, 460, 470, 476, 491, 520, 524, 532, 553, 561, 563, 565, 566, 569, 599, 600, 602, 631, 638, 639, 651, 652, 659, 726, 729, 745, 745, 746, 763, 779, 790, 795, 797, 808, 814, 841, 849, 852, 856, 857, 869, 902, 902, 907, 910, 916, 921, 938, 945, 950, 1356, 1360, 1366, 1466, 1467, 1468, 1578, 1582, 1582, 1591, 1594, 1595, 1623, 1647, 1654, 1660, 1664, 1669, 1673, 1675, 1678, 1679, 1684, 1692, 3262, 3262, 3267, 3274, 3281, 3289, 3438, 3439, 3439, 3453, 3453, 3458, 3467, 3470, 3470, 3482, 3500, 3516, 3661, 3661, 3673, 3676, 3678, 3681]}, "dispersion_cm-1": {"(ζ, 0, 0)": {"ζ = 0": [0, 0, 0, 28, 40, 48, 48, 52, 52, 67, 67, 72, 96, 98, 99, 101, 112, "…", 3661, 3672, 3672, 3684, 3686], "ζ = 1/4*": [16, 24, 37, 46, 48, 54, 55, 57, 62, 74, 78, 83, 94, 97, 98, "…", 3661, 3673, 3674, 3682, 3683], "ζ = 1/2": [32, 33, 38, 46, 54, 59, 63, 70, 79, 80, 83, 88, 93, 98, 98, "…", 3661, 3673, 3676, 3678, 3681]}, "(ζ, ζ, 0)": {"ζ = 0": [0, 0, 0, 28, 40, 48, 48, 52, 52, 67, 67, 72, 96, 98, 99, 101, 112, "…", 3661, 3672, 3672, 3684, 3686], "ζ = 1/3*": [32, 42, 42, 46, 64, 64, 69, 69, 77, 77, 86, 86, 95, 95, 103, 104, 104, 108, 114, 120, 120, 124, "…", 3510, 3661, 3661, 3673, 3677, 3677, 3681], "ζ = 1/2": [32, 33, 38, 46, 54, 59, 63, 70, 79, 80, 83, 88, 93, 98, 98, "…", 3661, 3673, 3676, 3678, 3681]}, "(0, 0, ζ)": {"ζ = 0": [0, 0, 0, 30, 46, 48, 48, 52, 52, 67, 67, 72, 96, 98, 98, 102, 114, 115, 115, 119, 121, 121, 129, 129, "…", 3484, 3484, 3661, 3672, 3672, 3679, 3684, 3684], "ζ = 1/4*": [10, 10, 23, 28, 39, 46, 47, 53, 54, 67, 69, 72, 94, 94, 103, "…", 3668, 3676, 3679, 3683, 3684], "ζ = 1/2": [18, 20, 20, 32, 42, 42, 48, 48, 56, 69, 70, 70, 93, 93, 105, 107, 107, 118, 119, 119, 121, 123, 123, "…", 3484, 3484, 3664, 3664, 3678, 3681, 3681, 3684]}}, "density_of_states": {"bin_width_cm-1": 200, "percent_of_modes": [24, 14, 14, 10, 11, 0, 2, 5, 7, 0, 0, 0, 0, 0, 0, 0, 4, 7, 4]}, "mean_frequency_cm-1": 1004, "mean_frequency_by_element_cm-1": {"Zn": 173, "H": 1679, "C": 968, "O": 443}, "debye_temperature_of_the_mean_frequency_K": 1927, "widest_gap_cm-1": 1554, "branch_groups": [{"branches": 60, "range_cm-1": [0, 296], "kinetic_energy_percent": {"O": 75, "Zn": 13}}, {"branches": 15, "range_cm-1": [365, 460], "kinetic_energy_percent": {"O": 54, "H": 38}}, {"branches": 3, "range_cm-1": [470, 501], "kinetic_energy_percent": {"C": 57, "O": 31, "H": 12}}, {"branches": 3, "range_cm-1": [518, 532], "kinetic_energy_percent": {"O": 84, "C": 11}}, {"branches": 6, "range_cm-1": [547, 572], "kinetic_energy_percent": {"H": 92}}, {"branches": 3, "range_cm-1": [598, 602], "kinetic_energy_percent": {"O": 80, "C": 18}}, {"branches": 6, "range_cm-1": [625, 662], "kinetic_energy_percent": {"H": 94}}, {"branches": 6, "range_cm-1": [726, 763], "kinetic_energy_percent": {"H": 83, "O": 13}}, {"branches": 6, "range_cm-1": [774, 824], "kinetic_energy_percent": {"H": 69, "O": 23}}, {"branches": 6, "range_cm-1": [841, 869], "kinetic_energy_percent": {"C": 45, "H": 33, "O": 22}}, {"branches": 6, "range_cm-1": [901, 931], "kinetic_energy_percent": {"H": 72, "O": 21}}, {"branches": 3, "range_cm-1": [938, 950], "kinetic_energy_percent": {"H": 55, "O": 35, "C": 10}}, {"branches": 3, "range_cm-1": [1354, 1366], "kinetic_energy_percent": {"O": 55, "C": 45}}, {"branches": 3, "range_cm-1": [1466, 1468], "kinetic_energy_percent": {"C": 63, "O": 37}}, {"branches": 6, "range_cm-1": [1572, 1596], "kinetic_energy_percent": {"H": 88}}, {"branches": 12, "range_cm-1": [1621, 1703], "kinetic_energy_percent": {"H": 50, "C": 34, "O": 16}}, {"branches": 6, "range_cm-1": [3257, 3290], "kinetic_energy_percent": {"H": 94}}, {"branches": 12, "range_cm-1": [3438, 3516], "kinetic_energy_percent": {"H": 94}}, {"branches": 6, "range_cm-1": [3661, 3686], "kinetic_energy_percent": {"H": 94}}], "zero_point_energy_meV_per_atom": 186.8, "vibrational_free_energy_meV_per_atom": {"50 K": 187, "100 K": 185, "200 K": 177, "298 K": 164, "600 K": 101, "1000 K": -25}, "vibrational_entropy_J_per_K_mol_atoms": {"50 K": 1.7, "100 K": 4.7, "200 K": 10.2, "298 K": 14.7, "600 K": 25.3, "1000 K": 34.9}, "isochoric_heat_capacity_J_per_K_mol_atoms": {"50 K": 2.8, "100 K": 6.0, "200 K": 10.1, "298 K": 12.8, "600 K": 17.4, "1000 K": 20.1}, "isochoric_specific_heat_at_298_K_J_per_g_K": 1.08, "mean_on_site_force_constant_N_per_m": {"Zn": 171, "H": 263, "C": 885, "O": 500}, "rms_displacement_along_one_axis_at_298_K_Å": null, "rms_displacement_along_one_axis_at_0_K_Å": null, "rms_displacement_by_axis_at_298_K_Å": null}, "structure": {"cell": {"a": 7.239, "c": 11.733}, "sites": [["Zn", "3a", 0.3029, 0, "1/3"], ["H", "6c", 0.0159, 0.4719, 0.2887], ["H", "6c", 0.0094, 0.2547, 0.2882], ["H", "6c", 0.1391, 0.5217, 0.8556], ["H", "6c", 0.2027, 0.6952, 0.754], ["C", "3b", 0.7483, 0, "5/6"], ["C", "3b", 0.9632, 0, "5/6"], ["O", "6c", -0.0658, 0.3256, 0.3178], ["O", "6c", 0.0241, 0.8919, 0.4365], ["O", "6c", 0.1245, 0.7305, 0.2343], ["O", "6c", 0.1096, 0.5459, 0.7781]], "relaxed_in": "r²SCAN+rVV10", "starting_structure": "a measured one from the Crystallography Open Database"}, "ground_state": {"method": "r²SCAN+rVV10", "program": "dft", "energy_above_hull_meV_per_atom": 41, "magnetic_order": "none"}, "notes_on_the_results": {"notes": ["The mode of 18 cm⁻¹ at A is within the calculation's noise of zero, and so might be imaginary.", "The zone's boundary is listed only where a wave doubles the cell. The softest mode there has 58% of its kinetic energy on O, 27% on Zn and 11% on C, and moves the atoms mostly perpendicular to c.", "A mode at Γ or on the zone's boundary is too soft, beside the calculation's noise, to be sure of its frequency or that it's real, so the displacements are unsettled and may be far off, and the sums at 50 to 200 K are less sure than the rest.", "The remaining notes are on the crystal's structure and ground state.", "The crystal's relaxation moved far from the starting structure.", "Its volume ends 8% smaller than in the measured structure from which it began. The calculation leaves out thermal and zero-point expansion."]}, "run_times": {"this_property": ["r²SCAN+rVV10 single point, 263 runs: from 12 s (57 atoms, 24 k-points) to 59 s (114 atoms, 12 k-points) on 16 vCPUs (Intel Xeon), summing to 2.2 h.", "r²SCAN DFPT permittivity and Born charges with their ground state (57 atoms, 36 k-points, further k-points of its own for the field's response): 44 s on 16 vCPUs (Intel Xeon).", "phonopy, phonon spectrum and thermal properties from given force constants (57 atoms): 28 s on 4 vCPUs (AMD EPYC).", "phonopy, phonon density of states from given force constants (57 atoms): 12 s on 4 vCPUs (AMD EPYC).", "phonopy, phonon dispersion from given force constants (57 atoms): 3 s on 4 vCPUs (AMD EPYC).", "Together these used 36 vCPU-hours."]}}